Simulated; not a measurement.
{"formula": "Th2H2Se3", "space_group": "Immm", "property": "effective masses", "method": {"name": "r²SCAN without spin–orbit coupling or phonons, as the bare bands' conductivity masses, averaged over each edge's carriers at 300 K", "program": "The DFT code and BoltzTraP2 26.3.1", "known_error": "We have no test on the bands of thorium, whose masses depend strongly on the functional."}, "notes": ["A carrier's mass is the harmonic mean over directions.", "The distance to the next band is the least at one k-point, among the states within 0.1 eV of the edge.", "In reality an actinide's 5f bands are much changed by spin–orbit coupling and by correlation, which are left out, so the figures for any edge that is made of them are only a rough guide.", "Coordinates of k are in the reciprocal axes of the conventional cell."], "values": {"electron_mass_mₑ": 1.0, "electron_masses_by_direction_mₑ": {"along a": 0.48, "along c": 1.8, "along b": 3.0}, "electron_density_of_states_mass_mₑ": 1.3, "effective_density_of_conduction_states_at_300_K_per_cm3": 3.9e+19, "conduction_bottom_at": "zone-boundary point k = (0, 0, 1)", "distance_to_the_next_conduction_band_eV": 0.3, "hole_mass_mₑ": 0.35, "hole_masses_by_direction_mₑ": {"along c": 0.18, "along b": 0.55, "along a": 0.92}, "hole_density_of_states_mass_mₑ": 0.44, "effective_density_of_valence_states_at_300_K_per_cm3": 7.2e+18, "valence_top_at": "Γ", "distance_to_the_next_valence_band_eV": 0.72}, "structure": {"cell": {"a": 4.015, "b": 4.173, "c": 17.052}, "sites": [["Th", "4i", 0, 0, 0.372], ["H", "4j", 0.5, 0, 0.4233], ["Se", "2b", 0, 0.5, 0.5], ["Se", "4i", 0, 0, 0.1892]], "relaxed_in": "r²SCAN", "starting_structure": "a calculated one from the Alexandria database"}, "ground_state": {"method": "r²SCAN", "program": "dft", "energy_above_hull_meV_per_atom": 38, "magnetic_order": "none"}, "notes_on_the_results": {"notes": ["The remaining notes are on the crystal's structure and ground state.", "At its size, the gap in r²SCAN is typically 20 to 40% too narrow, by our tests, and can be under half the real one."]}, "run_times": {"this_property": ["r²SCAN single point with band energies, 3 runs (7 atoms, 64 k-points): from 16 s (bands at 73 k-points) to 39 s (bands at 203 k-points) on 4 vCPUs (Intel Xeon), summing to 73 s.", "r²SCAN single point with band energies, 3 runs (7 atoms, 64 k-points): from 7 s (bands at 320 k-points) to 12 s (bands at 250 k-points) on 16 vCPUs (Intel Xeon), summing to 29 s.", "BoltzTraP2, band interpolation and Boltzmann transport (7 atoms, 3 bands, 717 irreducible k-points): 27 s on 4 vCPUs (Intel Xeon).", "Together these used 14 vCPU-minutes."]}}